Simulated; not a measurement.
{"formula": "Ba8In3", "space_group": "Pm-3m", "property": "optical response and colour of a metal", "method": {"name": "r²SCAN", "program": "dft", "known_error": "In our tests on 21 metals, its reflectance near 633 nm missed the measured one by 4 percentage points in the median, but by 19 to 28 in copper, TiN and AuAl₂, and in an earlier test by 38 in VN."}, "notes": ["The spectrum is that of independent particles, without local fields or spin–orbit coupling. The free electrons' damping isn't calculated, but taken as 0.1 eV. The transitions between bands are smeared by 0.1 eV, and their lifetimes, which would smooth peaks and dips, are left out.", "A reflectance is a flat surface's at normal incidence, and the colour is that of its mirror reflection in daylight. They and ε are means over polarisations. The film is free-standing and has that mean ε, and the sunlight is AM1.5G. The sphere is far smaller than the wavelength, and a value for a range is a mean over photon energy. The dip is the lowest clear local minimum from 390 to 750 nm, and its place is only rough.", "The lowest plasmon is taken as the first energy at which ε₁ rises through zero with an ε₂ under 2, or under 5 if that zero is sharp. The strongest peak of energy loss can lie far higher."], "structure": {"cell": {"a": 8.453}, "sites": [["Ba", "8g", 0.2567, 0.2567, 0.2567], ["In", "3c", 0, 0.5, 0.5]], "relaxed_in": "r²SCAN", "starting_structure": "a calculated one from the Alexandria database"}, "values": {"unscreened_plasma_energy_of_free_electrons_eV": 1.5, "lowest_plasmon_eV": 7.41, "interband_onset_eV": null, "reflectance_percent": {"450 nm": 37, "550 nm": 34, "633 nm": 47, "650 nm": 48}, "permittivity_at_633_nm": {"ε1": -2.7, "ε2": 7.4}, "dip_in_reflectance": {"wavelength_nm": 410, "reflectance_percent": 30}, "interband_ε2": {"0.5 eV": 14, "0.75 eV": 11, "1 eV": 24, "1.25 eV": 24, "1.5 eV": 18, "2 eV": 6.7, "3 eV": 5.8, "5 eV": 3.2}, "plasmonic_quality_−ε1/ε2_at_633_nm": 0.36, "colour_CIELAB": {"L*": 66, "a*": 7, "b*": 0, "C*": 7}, "sunlight_absorbed_by_an_opaque_piece_percent": 54, "daylight_through_a_10_nm_film_percent": 52, "absorption_of_a_small_sphere_in_water_um2_per_um3": {"400 to 700 nm": 30, "700 to 1350 nm": 7.6}, "mean_interband_ε2_from_800_to_2500_nm": 18}, "ground_state": {"method": "r²SCAN", "program": "dft", "energy_above_hull_meV_per_atom": 87, "magnetic_order": "none"}, "notes_on_the_results": {"notes": ["The mean ε₁ first rises through zero at 0.31 eV, but with an ε₂ of 31 that is too damped to count as a plasmon. The lowest zero that is sharp, or has little loss, is the plasmon at 7.41 eV.", "Up to 8 eV, the mean ε₂ of the transitions between bands has local peaks of 27 at 1.1 eV and 7.7 at 3.6 eV. It is already over 1 at 0.3 eV, the lowest energy that is looked at, so no onset is given. A clear window, in which it stays under 1 just above the plasmon, is looked for only where the plasmon lies under 5 eV.", "Between 0.5 and 5 eV, a small sphere of it in water absorbs with its most prominent peak at 4.49 eV, where its cross-section for each volume is 137 μm² per μm³ and ε is −2.2 + 2.9i. The sphere's plasmon needs ε₁ near −3.5 and a small ε₂.", "The remaining notes are on the crystal's structure and ground state.", "Another structure of this formula, one built by analogy with a form of Ca₈In₃, in space group P-1, lies 79 meV per atom below the crystal."]}, "run_times": {"this_property": ["r²SCAN single point with independent-particle optics (11 atoms, 5×5×5 k-mesh, 253 bands, k·p interpolation between the k-points): 2.1 min on 4 vCPUs (Intel Xeon)."]}}